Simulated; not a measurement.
{"formula": "MnFeGa", "space_group": "P6_3/mmc", "property": "magnetic ground state among collinear orders", "method": {"name": "r²SCAN", "program": "dft", "known_error": "On metals of V to Ni other than oxides and halides in our tests, it told rightly whether a magnet has a net moment or is an antiferromagnet in 82 of 96, made strong magnets' net moments 14% too large on average, and gave moments to 13 of 22 that have no magnetic order. Its competing phases and elements may have used any of our builds. Put on one zero, their energies agreed within 0.13 meV per atom in nine of ten, but about one magnetic run in fifty ended in another state."}, "notes": ["The moments are spins alone, and a site's is that within a sphere whose radius is about 0.4 of its atom's shortest bond.", "Moments that are too large can reverse the polarisation's sign, as they do in iron.", "r²SCAN puts the magnetic metals Cr, Fe and Co too low in energy beside many of their compounds, so one that has been made can seem unstable, most of all where that element is among its competing phases.", "In our tests r²SCAN made most magnetic metals' net moments too large, a few by over half. A weak moment can be several times too large, and even a large one may not be real.", "r²SCAN's large moments on Mn made several metals' volumes over 5% too large in our tests."], "caution": "Some of these results are doubtful; see the notes after them.", "values": {"magnetic_order": "ferromagnetic", "kind_of_order_is_decided_in_this_method": true, "net_moment_μB_per_formula_unit": 5.87, "magnetisation_T": 1.73, "site_moments_μB": {"Mn": 3.31, "Fe": 2.74, "Ga": -0.11}, "spin_polarisation_at_fermi_level_percent": -16, "list_of_orders": [{"order": "parallel spins", "energy_meV_per_magnetic_atom": 0}, {"order": "spins opposed in none of the Fe–Fe pairs at 2.55 Å, 1/3 of the Fe–Mn pairs at 2.76 Å and 1/3 of the Mn–Mn pairs at 3.53 Å", "energy_meV_per_magnetic_atom": 119}, {"order": "spins opposed in none of the Fe–Fe pairs at 2.55 Å, 1/3 of the Fe–Mn pairs at 2.76 Å and 2/3 of the Mn–Mn pairs at 3.53 Å", "energy_meV_per_magnetic_atom": 160}, {"order": "spins opposed in all of the Fe–Fe pairs at 2.55 Å, half of the Fe–Mn pairs at 2.76 Å and none of the Mn–Mn pairs at 3.53 Å", "energy_meV_per_magnetic_atom": 224}, {"order": "Fe opposed to Mn (spins opposed in none of the Fe–Fe pairs at 2.55 Å, all of the Fe–Mn pairs at 2.76 Å and none of the Mn–Mn pairs at 3.53 Å)", "energy_meV_per_magnetic_atom": 311}]}, "structure": {"cell": {"a": 4.234, "c": 5.098}, "sites": [["Mn", "2c", "1/3", "2/3", 0.25], ["Fe", "2a", 0, 0, 0], ["Ga", "2d", "1/3", "2/3", 0.75]], "relaxed_in": "r²SCAN", "starting_structure": "a calculated one from the Open Quantum Materials Database"}, "ground_state": {"method": "r²SCAN", "program": "dft", "energy_above_hull_meV_per_atom": 27}, "notes_on_the_results": {"notes": ["By their coarse meshes of k-points, the list's energies can be several meV off.", "The polarisation is averaged over about 0.1 eV, and is negative since it favours the minority spin.", "Another structure of this formula, one from OQMD in space group Pnma, lies 14 meV per atom below the crystal.", "This is the lowest state found from ten collinear starts. The list's distances and energies, per Mn or Fe atom, are from rougher runs with fewer k-points, on the structure relaxed from parallel spins. With the two compared states relaxed and with the full k-points, the best other state of short period (spins opposed in none of the Fe–Fe pairs at 2.55 Å, 1/3 of Fe–Mn at 2.76 Å and 2/3 of Mn–Mn at 3.53 Å) lies 134 meV per Mn or Fe atom higher. An order that turns over less often, as with two layers up and two down, or unevenly, as with one spin in four, lies closer to parallel spins, at +119 meV per Mn or Fe atom in the rougher runs, but isn't counted as the best other state. The list leaves out further states, from +160 up."]}}